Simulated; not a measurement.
{"formula": "Co5MnSe8", "space_group": "F-43m", "property": "effective masses", "method": {"name": "r²SCAN without spin–orbit coupling or phonons, as the bare bands' conductivity masses, averaged over each edge's carriers at 300 K", "program": "The DFT code and BoltzTraP2 26.3.1", "known_error": "We have no test on magnets, whose masses depend strongly on the functional."}, "notes": ["The distance to the next band is the least at one k-point, among the states within 0.1 eV of the edge.", "A density-of-states mass is that of one band with both spins which would hold as many carriers.", "Spin–orbit coupling splits a degenerate valence top, and in our tests on nine cubic crystals made the holes' density-of-states mass 1.8 times lighter.", "The moments are held in their order, which a real crystal may have lost at 300 K. Another order, even of nearly the same energy, can halve or double a heavy mass.", "The remaining notes are on the crystal's structure and ground state.", "r²SCAN's large moments can open a gap in a chalcogenide or pnictide of Fe, Co or Ni that is really a metal, as FeSe is, though a real gap may also be over twice as wide.", "r²SCAN can choose the wrong magnetic order, or give one to a crystal that really has none."], "caution": "Some of these results are doubtful; see the notes after them.", "structure": {"cell": {"a": 10.084}, "sites": [["Co", "4a", 0, 0, 0], ["Co", "16e", 0.6252, 0.6252, 0.6252], ["Mn", "4c", 0.25, 0.25, 0.25], ["Se", "16e", 0.3896, 0.3896, 0.3896], ["Se", "16e", 0.8626, 0.8626, 0.8626]], "relaxed_in": "r²SCAN", "starting_structure": "a calculated one from the Alexandria database"}, "values": {"electron_mass_mₑ": 0.99, "electron_density_of_states_mass_mₑ": 1.7, "effective_density_of_conduction_states_at_300_K_per_cm3": 5.5e+19, "conduction_bottom_at": "X", "distance_to_the_next_conduction_band_of_its_spin_eV": 0.04, "distance_to_the_conduction_bottom_of_the_other_spin_eV": 0.3, "hole_mass_mₑ": 0.98, "hole_density_of_states_mass_mₑ": 5.4, "effective_density_of_valence_states_at_300_K_per_cm3": 3.1e+20, "valence_top_at": "L", "distance_to_the_next_valence_band_of_its_spin_eV": 0.0, "distance_to_the_valence_top_of_the_other_spin_eV": 0.2}, "ground_state": {"method": "r²SCAN", "program": "dft", "energy_above_hull_meV_per_atom": 18, "magnetic_order": "ferrimagnetic"}, "notes_on_the_results": {"notes": ["Two bands of one spin meet at the valence top, to within 5 meV.", "HSE06 puts the valence top at Γ, so the holes' masses may differ from these.", "The gap of these bands, 0.35 eV, is well under HSE06's, 1.08, but HSE06 can overstate the gaps of such compounds, so either may be the nearer.", "The real crystal may be a metal, without these band edges."]}, "run_times": {"this_property": ["r²SCAN single point with band energies, 6 runs (14 atoms, 6×6×6 k-mesh, spin-polarised): from 15 s (bands at 16 k-points) to 2.1 min (bands at 320 k-points) on 16 vCPUs (AMD EPYC), summing to 6.8 min.", "r²SCAN single point with band energies (14 atoms, 6×6×6 k-mesh, bands at 1 k-point, spin-polarised): 32 s on 4 vCPUs (AMD EPYC).", "BoltzTraP2, band interpolation and Boltzmann transport (14 atoms, 14 bands, 407 irreducible k-points): 14 s on 4 vCPUs (AMD EPYC).", "Together these used 1.9 vCPU-hours."]}}